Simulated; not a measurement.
{"property": "adsorption energy", "adsorbate": "TiBr4", "adsorbate_name": "titanium tetrabromide", "adsorbate_formula": "Br4Ti", "surface": "Ru(0001), with a full layer of H in fcc hollows", "series": ["Adsorption of compounds of Ti on Ru(0001), with a full layer of H in fcc hollows, changing the ligands", "Adsorption of the compounds MBr4 on Ru(0001), with a full layer of H in fcc hollows, changing the central atom M", "Adsorption of TiBr4 on Ru(0001), changing how the surface is ended"], "definition": "The energy of the slab with one adsorbate, less those of the relaxed clean slab and the free adsorbate, so that a negative one means binding. It has no zero-point, thermal or spin–orbit term.", "method": "Plane-wave PAW DFT, with a dipole correction and Gaussian smearing of 0.2 eV, extrapolated to none. r²SCAN+rVV10 relaxed the slabs at a cutoff of 570 eV with a shifted 2×2 mesh, and their energies are single points with a shifted 3×3 mesh. rev-vdW-DF2 and vdW-DF2 each relaxed the lowest structure and its references again, with no search of its own (so a looser form may be lower in it) and with the slab scaled to its own lattice, at 510 eV (570 for vdW-DF2). The free adsorbate is in a box, at Γ with 0.01 eV of smearing. The DFT code's cutoffs are the middle of a smooth edge, and its single points have its search for lower electronic states. The slab's runs have no spin, and that with the adsorbate was tested for a magnetic state.", "slab": "The slab was cut from the bulk crystal, with 4 atomic layers. The lowest 2 are held at the bulk's places. Its cell has 64 Ru and 16 H, and one adsorbate on one side, which is 0.99 per nm².", "search": "The learned potential PET-MAD with D3 and another learned potential proposed poses from 208 starts and 48 further moves. DFT took a few steps in 10 trials, and went on to relax 4. The search was for the whole molecule, and didn't look for its reactions, whose products may lie much lower. Starts were put in contact, so a barrier may lie between the gas and a structure here.", "known_errors": "This sort of face wasn't checked against measurements. On others r²SCAN+rVV10 mostly bound small adsorbates too strongly, with mean errors of 23% for atoms, radicals and CO on bare metals, 31% for other molecules there and 41% on bare conducting compounds. Against the RPA on its own structures, on Cu, Ru, Mo and TiN, r²SCAN+rVV10 bound molecules more strongly by 0.42 eV on average (44%, in 38 cases), and atoms and radicals by 0.45 eV (12%, in 17). rev-vdW-DF2 did so by 21% and 13%. In 70 random cases, two searches that were at least as thorough as this one differed by over 0.05 eV in five (by up to 1.2 eV, or about 50%), and in a sixth only one of them found a minimum with the molecule whole. So a lower structure is missed in a few per cent or more. In 25 cases, 1.3 to 2 times the area moved the energy by 0.02 eV on average (1%), and 0.19 at most. On ten metallic faces two more held layers moved CO's and O's energies by 0.06 eV on average (2%), and by 0.13 at most.", "adsorption_energy_eV": {"r²SCAN+rVV10": -0.58, "rev-vdW-DF2": -0.48, "vdW-DF2": -0.47}, "agreement": "The 3 functionals agree on the sign. They span 0.11 eV, or 19% of r²SCAN+rVV10's value.", "log10_of_the_desorption_rate_per_s": {"about": "Only an estimate, which takes the binding energy for the barrier. Its prefactor of 1e16 per second is assumed, and could be off by two or three powers of ten. Each 0.1 eV of error in the energy is about another, and r²SCAN+rVV10 mostly binds too strongly, so the true rate is probably higher, and may lie outside the range. A reaction may come first.", "150 °C": {"r²SCAN+rVV10": 9, "range_over_the_functionals": [9, 10]}, "300 °C": {"r²SCAN+rVV10": 11, "range_over_the_functionals": [11, 12]}}, "in_r²SCAN+rVV10": {"geometry": {"about": "A bond here is a distance within 0.4 Å of the sum of two covalent radii, or 0.3 Å with H.", "binding": "No atom of it is within bonding distance of the surface, and it has no ordinary hydrogen bond.", "pair_that_comes_nearest_to_a_bond_ang": {"adsorbate Br to surface Ru": 3.94}, "height_of_its_lowest_Br_over_the_outermost_Ru_ang": 3.89, "its_most_changed_bonds_free_and_adsorbed_ang": {"Br–Ti": [[2.32, 2.325], [2.32, 2.325], [2.321, 2.325], [2.321, 2.321]]}, "largest_move_in_the_slab_but_for_H_ang": {"Ru": 0.0}, "shortest_distance_to_its_periodic_images_ang": 6.99}, "parts_of_the_energy_eV": {"straining_the_slab": 0.0, "straining_the_adsorbate": 0.0, "joining_the_two_in_those_shapes": -0.58}, "rVV10's_term_within_the_whole_eV": -0.46, "bader_charges_e": {"net_on_the_adsorbate's_atoms": -0.03}, "dipole_of_the_free_adsorbate_debye": 0.0, "work_function_clean_and_covered_eV": [5.08, 5.07], "d_band_centre_of_the_clean_site_from_the_fermi_level_eV": {"Ru": -1.82}, "vibrations": {"about": "Harmonic and unscaled. The slab is fixed. Modes against the surface are rough, and those under 100 cm⁻¹ aren't listed.", "free_per_cm": [396, 395, 395, 232], "adsorbed_per_cm": [396, 386, 385, 228], "change_of_zero_point_energy_on_adsorption_eV": 0.0}, "structure": {"about": "In Å, from the slab's nearest atom, with z along the outward normal.", "cell_ang": [[10.788, 0.0, 0.0], [-5.394, 9.343, 0.0], [0.0, 0.0, 28.0]], "adsorbate": ["Ti -1.35 -2.34 3.64", "Br 0.55 -1.25 2.86", "Br -3.24 -1.25 2.86", "Br -1.35 -4.53 2.86", "Br -1.35 -2.34 5.96"], "nearest_atoms_of_the_slab": ["H 0.00 0.00 0.00", "H -2.69 0.00 0.00", "H -4.05 -2.36 0.00", "H -2.71 -4.69 0.00", "H 0.02 -4.69 0.00", "H 1.36 -2.36 0.00", "H -1.34 -2.35 0.01", "H -5.39 -0.02 0.01", "H 2.70 -0.01 0.01", "H -1.34 -7.02 0.01"]}}, "as_the_other_functionals_relaxed_it": {"rev-vdW-DF2": {"lattice_longer_by_percent": 0.5, "distance_from_its_Br_to_Ru_ang": 4.0}, "vdW-DF2": {"lattice_longer_by_percent": 3.6, "distance_from_its_Br_to_Ru_ang": 4.15}}, "orbital_levels_from_the_vacuum_eV": {"about": "An empty level within 1.2 eV of the vacuum is left out.", "r²SCAN+rVV10": {"free_adsorbate": {"highest_filled": -7.85, "lowest_empty": -4.44}}}, "runs_below": "They are those on the slab with its adsorbate, and any that ran out of memory. The references' had like inputs, and are left out with their warnings. The first steps were stopped after six on purpose, which the DFT code can call a failure.", "run_times": ["relaxations with a learned potential, and not DFT (85 atoms): 13 s on one shared H100.", "search for poses with the learned potential PET-MAD-S 1.6.0 and D3 (85 atoms): 624 s on 16 vCPUs (AMD EPYC).", "r²SCAN+rVV10 first steps from several poses in the DFT code, 3 runs (85 atoms): 354 to 1,786 s each on 8 vCPUs (AMD EPYC, Intel Xeon).", "r²SCAN+rVV10 relaxation (85 atoms): 76 s on 8 vCPUs (AMD EPYC).", "r²SCAN+rVV10 forces at displaced structures, for vibrations, in the DFT code (85 atoms): 2,781 s on 8 vCPUs (Intel Xeon).", "r²SCAN+rVV10 single point (85 atoms): 1,409 s on 16 vCPUs (Intel Xeon).", "r²SCAN+rVV10 single point, 3 runs (85 atoms): 308 to 1,149 s each on 8 vCPUs (AMD EPYC, Intel Xeon).", "rev-vdW-DF2 relaxation (85 atoms): 225 s on 8 vCPUs (Intel Xeon).", "rev-vdW-DF2 single point (85 atoms): 204 s on 8 vCPUs (Intel Xeon).", "vdW-DF2 relaxation (85 atoms): 137 s on 8 vCPUs (AMD EPYC).", "vdW-DF2 single point (85 atoms): 173 s on 8 vCPUs (Intel Xeon)."]}